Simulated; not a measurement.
{"formula": "RbPbYO3", "space_group": "P2_1/m", "property": "band gap", "method": {"name": "HSE06, without phonons or spin–orbit coupling, but for the values that name the coupling", "program": "dft", "known_error": "In our tests on 150 semiconductors to which it gave 1 to 4 eV, HSE06 missed the measured gap by 0.3 eV on average, and was up to about 1 eV too narrow in ionic ones."}, "notes": ["HSE06's band edges were sought on its k-mesh, at points where the ground state's bands lie at or near their edges, and where its own levels pointed to a narrower gap. So a place that symmetry doesn't fix is usually taken from those bands, and is only rough.", "The change that spin–orbit coupling makes to the gap is from HSE06 made self-consistent with it.", "In our tests on 16 gaps under 4 eV, HSE06 with the coupling was 0.2 eV narrower than measured on average, and it can be 1 eV narrower in an ionic crystal.", "Coordinates of k are in the reciprocal axes of the conventional cell."], "structure": {"cell": {"a": 7.021, "b": 3.496, "c": 8.876, "beta": 92.68}, "sites": [["Rb", "2e", 0.0953, 0.25, 0.177], ["Pb", "2e", 0.7398, 0.25, 0.469], ["Y", "2e", 0.419, 0.25, 0.8444], ["O", "2e", 0.1608, 0.25, 0.6776], ["O", "2e", 0.4885, 0.25, 0.3061], ["O", "2e", 0.6769, 0.25, 0.0101]], "relaxed_in": "r²SCAN+rVV10", "starting_structure": "a calculated one from the Alexandria database"}, "values": {"band_gap_eV": 3.94, "gap_type": "indirect", "valence_top_at": "zone-boundary point k = (0, 0, 0.5)", "conduction_bottom_at": "Γ", "least_direct_gap_eV": 3.98, "least_direct_gap_at": "near k = (0.09, 0, 0.47)", "band_gap_with_spin_orbit_eV": 3.83, "least_direct_gap_with_spin_orbit_eV": 3.88}, "ground_state": {"method": "r²SCAN+rVV10", "program": "dft", "energy_above_hull_meV_per_atom": 40, "band_gap_eV": 3.19, "band_gap_with_spin_orbit_eV": 3.08, "magnetic_order": "none"}, "run_times": {"this_property": ["HSE06 single point with band energies, 2 runs (12 atoms): 14 s (20 k-points, bands at 2 k-points) and 27 s (30 k-points, bands at 9 k-points) on 16 vCPUs (Intel Xeon).", "HSE06+SOC single point with band energies (12 atoms, 20 k-points, bands at 2 k-points): 55 s on 16 vCPUs (Intel Xeon).", "Together these used 26 vCPU-minutes."]}}